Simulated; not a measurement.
{"formula": "Sr2Ta2O7", "space_group": "C2/m", "property": "lattice thermal conductivity", "of": {"temperature_K": 300}, "method": {"name": "the phonons' Boltzmann equation with three-phonon, four-phonon and isotope scattering, and wave-like tunnelling between branches, on forces from r²SCAN", "program": "The DFT code, phono3py 4.13 and FourPhonon 1.3, with our own scripts for the force constants", "known_error": "In our test of r²SCAN near 300 K on 44 crystals that are bonded in three dimensions, it lay typically 13% above single crystals' measured values and 50% above polycrystals', and one in ten was off by a factor of 2."}, "notes": ["The crystal is taken as perfectly ordered, and any mixing of its elements on one kind of site, as in a solid solution, would usually lower the conductivity, and greatly if their masses differ widely.", "The conductivity is a mean over directions, for the perfect lattice as it is at 0 K, whether or not that survives to this temperature.", "The force constants were fitted to the forces in 128 randomly displaced supercells, with Born charges found by perturbation theory with r²SCAN.", "The strongest bonds set the cubic forces' share, which says little of a loosely held atom.", "The carriers' medians are weighted by the heat that each mode carries, and that of the free path needn't be the product of the other two. These medians follow whichever modes still carry the heat, so more scattering can raise them.", "Branches are counted from the lowest at each wavevector.", "The phonons' mesh has 810 wavevectors, and a listed mode's share of the heat is that of all its equivalent wavevectors together. The modes nearest Γ also stand for the longer waves that the mesh misses, so their shares, and those of the lowest frequencies, depend on the mesh.", "Tunnelling between branches is in the conductivity, and is left out of the shares of the heat and of the medians.", "An element's sites are numbered in the order in which the structure lists them.", "Wavevectors q are in the reciprocal axes of the conventional cell. After ≡ comes the shortest equivalent one.", "The values leave out spin–orbit coupling.", "The remaining notes are on the crystal's structure and ground state.", "In a wide-gap oxide of Ti, V, Nb, Ta, Mo or W, the gap in r²SCAN is typically 0 to 15% below the measured edge of absorption, by our tests."], "caution": "The crystal's structure or ground state is in some doubt; see the notes after the results.", "values": {"conductivity_W_per_m_K": 3.5, "conductivity_by_axis_W_per_m_K": {"a": 3.6, "b": 3.1, "c": 3.6}, "principal_conductivities_W_per_m_K": [3.1, 3.4, 3.9], "isotopically_pure_conductivity_W_per_m_K": 3.5, "conductivity_in_100_nm_grains_W_per_m_K": 2.4, "conductivity_by_axis_within_one_100_nm_grain_W_per_m_K": {"a": 2.9, "b": 2.0, "c": 2.5}, "frequency_below_which_heat_is_carried_in_100_nm_grains_cm-1": {"50%": 53, "90%": 273}, "percent_of_heat_by_the_lowest_three_branches_in_100_nm_grains": 63, "lattice_thermal_diffusivity_mm2_per_s": 1.9, "isochoric_heat_capacity_MJ_per_m3_K": 1.82, "heat_carriers": {"median_free_path_nm": 29, "median_speed_km_per_s": 2.5, "median_lifetime_ps": 11, "percent_of_heat_capacity_that_carries_half_the_heat": 1.1}, "frequency_below_which_heat_is_carried_cm-1": {"50%": 40, "90%": 209}, "percent_of_heat_by_frequency_cm-1": {"0 to 50": 62, "50 to 100": 16, "100 to 150": 7, "150 to 200": 4, "200 to 250": 3, "250 to 300": 2, "300 to 350": 2, "over 350": 4}, "percent_of_heat_by_branch": {"1": 35, "2": 27, "3": 13, "4": 3, "5": 1, "6": 1, "7 to 33": 20}, "modes_that_carry_the_most_heat": [{"branch": 2, "at": "q = (0, 1/5, 1/9)", "equivalent_wavevectors": 4, "frequency_cm-1": 22, "speed_km_per_s": 3.1, "lifetime_ps": 58, "percent_of_heat": 2.9}, {"branch": 1, "at": "q = (1/9, 0, 0)", "equivalent_wavevectors": 2, "frequency_cm-1": 13, "speed_km_per_s": 2.6, "lifetime_ps": 160, "percent_of_heat": 2.9}, {"branch": 2, "at": "q = (0, 1/5, 0)", "equivalent_wavevectors": 2, "frequency_cm-1": 18, "speed_km_per_s": 2.8, "lifetime_ps": 110, "percent_of_heat": 2.7}, {"branch": 2, "at": "q = (0, 0, 1/9)", "equivalent_wavevectors": 2, "frequency_cm-1": 16, "speed_km_per_s": 2.6, "lifetime_ps": 120, "percent_of_heat": 2.6}, {"branch": 1, "at": "q = (1/9, 1/5, −1/9)", "equivalent_wavevectors": 4, "frequency_cm-1": 20, "speed_km_per_s": 2.9, "lifetime_ps": 43, "percent_of_heat": 1.9}, {"branch": 1, "at": "q = (0, 1/5, 0)", "equivalent_wavevectors": 2, "frequency_cm-1": 11, "speed_km_per_s": 1.8, "lifetime_ps": 180, "percent_of_heat": 1.8}, {"branch": 2, "at": "q = (1/9, 0, 0)", "equivalent_wavevectors": 2, "frequency_cm-1": 15, "speed_km_per_s": 2.7, "lifetime_ps": 96, "percent_of_heat": 1.8}, {"branch": 1, "at": "q = (1/9, 1/5, 1/9)", "equivalent_wavevectors": 4, "frequency_cm-1": 20, "speed_km_per_s": 2.6, "lifetime_ps": 60, "percent_of_heat": 1.7}], "heat_capacity_weighted_anharmonic_linewidth_percent_of_frequency": 3.5, "cubic_forces_at_classical_thermal_displacements_percent_of_harmonic": 15, "four_phonon_percent_of_heat_carrying_phonons_scattering": 15, "tunnelling_percent_of_conductivity": 8}, "structure": {"cell": {"a": 6.824, "b": 10.348, "c": 5.676, "beta": 101.97}, "sites": [["Sr", "4g", 0, 0.3138, 0], ["Ta", "4i", 0.2509, 0, 0.3928], ["O", "2c", 0, 0, 0.5], ["O", "4i", 0.4347, 0, 0.6979], ["O", "8j", 0.2231, 0.1491, 0.213]], "relaxed_in": "r²SCAN", "starting_structure": "a calculated one from the Alexandria database"}, "ground_state": {"method": "r²SCAN", "program": "dft", "energy_above_hull_meV_per_atom": 109, "magnetic_order": "none"}, "notes_on_the_results": {"notes": ["The direction of the lowest principal value lies along b.", "The conductivity would be 18% higher without four-phonon scattering, and unchanged in the relaxation-time approximation.", "Our own correction for the longest sound waves, which phono3py's mesh samples poorly, gives 12% of the conductivity.", "The grains' walls are taken to scatter every phonon. The conductivity in grains includes 0.29 W/(m K) of tunnelling, which was calculated again with the walls' scattering added to the modes' widths. The values by axis within one grain include tunnelling.", "Tunnelling isn't calculated again for the mean values without four-phonon scattering and with one isotope of each element, but is held at 0.29 W/(m K).", "By the fitted force constants, the lowest optical mode at Γ is 74 cm⁻¹, with 50% of its kinetic energy on Ta and 45% on O (44% on O3); and the lowest mode of the waves that double the cell, at q = (1, 0, 1/2) ≡ (0, 1, 1/2), is 28 cm⁻¹, with 54% of its kinetic energy on Ta, 30% on Sr and 16% on O. Under 40 cm⁻¹ the fit can be off by tens of cm⁻¹, and can hide a weak instability. A mode can be low because its atoms are heavy, so these shares needn't show which atom is held most loosely.", "A separate calculation of its harmonic spectrum, by frozen waves, found no imaginary mode at its own wavevectors.", "The remaining notes are on the crystal's structure and ground state.", "The crystal lies 109 meV per atom above another structure of this formula, one from the Materials Project in space group Cmc2_1."]}, "run_times": {"this_property": ["Drawing of randomly displaced supercells: 2 s on 4 vCPUs (AMD EPYC).", "r²SCAN single point, 94 runs: from 9 s (33 atoms, 4 k-points) to 27 s (55 atoms, 4 k-points) on 4 vCPUs (AMD EPYC), summing to 26 min.", "r²SCAN single point, 38 runs: from 7 s (55 atoms, 9 k-points) to 12 s (55 atoms, 6 k-points) on 16 vCPUs (AMD EPYC), summing to 5.6 min.", "r²SCAN DFPT permittivity and Born charges with their ground state (11 atoms, 48 k-points, further k-points of its own for the field's response): 12 s on 16 vCPUs (AMD EPYC).", "phono3py and FourPhonon, phonon Boltzmann transport with three-phonon scattering and randomly sampled four-phonon processes, after a fit of force constants to given forces (11 atoms, 810 three-phonon q-points): 4.5 min on 16 vCPUs (Intel Xeon).", "Together these used 4.5 vCPU-hours."]}}